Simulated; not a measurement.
{"formula": "SrSe", "space_group": "Fm-3m", "property": "the elastic constants, and the bulk, shear and Young's moduli", "method": {"name": "small strains, starting from the crystal as relaxed in vdW-DF-cx", "program": "VASP 6.6.1", "run_in": "vdW-DF-cx", "as_run": ["VASP strained the relaxed crystal, in vdW-DF-cx."], "in_general": "The cell is strained slightly along each independent direction, its atoms are relaxed, and the elastic constants are read from the stresses, in the ground state's own method and magnetic order. The moduli are Hill's means for a dense polycrystal at 0 K. They say how a perfect crystal gives at first, and nothing of when it yields or breaks. Our DFT code, VASP or ABINIT gives the forces and stresses, and our own scripts fit the constants to them. Outside our DFT code they also relax the atoms, and they correct VASP's stress for its cutoff."}, "notes": ["VASP strained the relaxed crystal, in vdW-DF-cx."], "structure": {"cell": {"a": 6.219}, "sites": [["Sr", "4a", 0, 0, 0], ["Se", "4b", 0.5, 0.5, 0.5]], "relaxed_in": "vdW-DF-cx", "starting_structure": "a measured one from the Crystallography Open Database"}, "values": {"bulk_modulus_in_GPa": 45, "shear_modulus_in_GPa": 29, "Young's_modulus_in_GPa": 72}, "notes_on_the_results": {"notes": ["Elastic constants in GPa (atoms relaxed under strains of about 1%): C₁₁ = 109, C₁₂ = 13.1, C₄₄ = 21.0.", "A polycrystal, by Hill's mean: bulk modulus 44.9 GPa, shear modulus 29.4 GPa, Young's modulus 72.4 GPa, Poisson's ratio 0.23."]}, "run_times": {"this_calculation": ["The learned potential PET-OMat, finite-difference Hessian to precondition DFT's relaxation, 2 runs (2 atoms): 1 s each on 4 vCPUs (AMD EPYC).", "VASP, vdW-DF-cx relaxation in a fixed cell for the elastic constants, 2 runs (2 atoms, 7×7×7 k-mesh, 1 step): 17 to 19 s each on 16 vCPUs (AMD EPYC).", "Together these used 9.7 vCPU-minutes."]}}